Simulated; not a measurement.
{"formula": "MgCrO4", "space_group": "C2/m", "property": "infrared spectrum", "method": {"name": "r²SCAN, from the harmonic vibrations at Γ and the Born charges", "program": "dft", "known_error": "In our tests of r²SCAN on 200 measured infrared and Raman lines of 41 crystals, half of the frequencies were within 1.6% and nine in ten within 7%, soft ones worst, but no intensity was compared with a measurement."}, "notes": ["By symmetry, the optical modes are 19Ag + 17Bg, seen in Raman spectra alone; and 14Au + 19Bu, seen in infrared spectra alone.", "Only a few kinds of bond are examined in naming a mode's motion, so it may also stretch others.", "The lines are at their harmonic, transverse frequencies. Stability away from Γ wasn't calculated. Intensities are areas, averaged over directions and for a mole of the formula as it's written. A relative one has the largest as 100, and is null where symmetry forbids the line. Brackets give the direction of the field that is absorbed. Only the main shares of the kinetic energy are given.", "The remaining notes are on the crystal's structure and ground state.", "A real form can lie above another if it is made at high pressure or temperature. DFT can also misrank two forms, as r²SCAN puts rutile above anatase, and hcp Co above bcc.", "In a chromate or an alkali metal's vanadate, the gap in r²SCAN can be too wide, as four were by 15 to 23% in our tests."], "values": {"infrared_active_lines": 33, "strongest_line_cm-1": 763, "its_intensity_km_per_mol": 558, "total_intensity_km_per_mol": 3712, "highest_polar_longitudinal_frequency_cm-1": 1087, "lines": [{"frequency_cm-1": 40, "symmetry": "Bg", "relative_intensity": null, "raman_active": true, "kinetic_energy": "O 93%", "motion": "turns CrO₄ groups"}, {"frequency_cm-1": 63, "symmetry": "Bg", "relative_intensity": null, "raman_active": true, "kinetic_energy": "O 67%, Cr 19%"}, {"frequency_cm-1": 89, "symmetry": "Bg", "relative_intensity": null, "raman_active": true, "kinetic_energy": "O 66%, Cr 26%", "motion": "shifts CrO₄ groups"}, {"frequency_cm-1": 104, "symmetry": "Bu (⊥ b)", "relative_intensity": 0, "raman_active": false, "kinetic_energy": "O 47%, Cr 39%", "motion": "shifts CrO₄ groups"}, {"frequency_cm-1": 105, "symmetry": "Au (∥ b)", "relative_intensity": 0, "raman_active": false, "kinetic_energy": "O 53%, Cr 36%", "motion": "shifts CrO₄ groups"}, {"frequency_cm-1": 108, "symmetry": "Ag", "relative_intensity": null, "raman_active": true, "kinetic_energy": "O 53%, Cr 38%", "motion": "shifts CrO₄ groups"}, {"frequency_cm-1": 114, "symmetry": "Bg", "relative_intensity": null, "raman_active": true, "kinetic_energy": "O 65%, Cr 27%", "motion": "shifts CrO₄ groups"}, {"frequency_cm-1": 122, "symmetry": "Au (∥ b)", "relative_intensity": 0, "raman_active": false, "kinetic_energy": "O 95%", "motion": "turns CrO₄ groups"}, {"frequency_cm-1": 136, "symmetry": "Ag", "relative_intensity": null, "raman_active": true, "kinetic_energy": "O 50%, Cr 30%, Mg 20%", "motion": "shifts CrO₄ groups"}, {"frequency_cm-1": 146, "symmetry": "Bg", "relative_intensity": null, "raman_active": true, "kinetic_energy": "O 80%, Cr 16%", "motion": "turns CrO₄ groups"}, {"frequency_cm-1": 156, "symmetry": "Bg", "relative_intensity": null, "raman_active": true, "kinetic_energy": "O 54%, Mg 33%"}, {"frequency_cm-1": 160, "symmetry": "Bu (⊥ b)", "relative_intensity": 0, "raman_active": false, "kinetic_energy": "O 80%, Cr 16%", "motion": "turns CrO₄ groups"}, {"frequency_cm-1": 179, "symmetry": "Ag", "relative_intensity": null, "raman_active": true, "kinetic_energy": "O 80%, Cr 18%", "motion": "turns CrO₄ groups"}, {"frequency_cm-1": 189, "symmetry": "Au (∥ b)", "relative_intensity": 6, "raman_active": false, "kinetic_energy": "O 88%", "motion": "turns CrO₄ groups"}, {"frequency_cm-1": 192, "symmetry": "Bu (⊥ b)", "relative_intensity": 3, "raman_active": false, "kinetic_energy": "O 70%, Mg 23%", "motion": "turns CrO₄ groups"}, {"frequency_cm-1": 197, "symmetry": "Ag", "relative_intensity": null, "raman_active": true, "kinetic_energy": "O 54%, Mg 23%, Cr 23%"}, {"frequency_cm-1": 202, "symmetry": "Bu (⊥ b)", "relative_intensity": 9, "raman_active": false, "kinetic_energy": "O 69%, Mg 20%"}, {"frequency_cm-1": 211, "symmetry": "Bg", "relative_intensity": null, "raman_active": true, "kinetic_energy": "O 59%, Mg 23%, Cr 19%"}, {"frequency_cm-1": 215, "symmetry": "Au (∥ b)", "relative_intensity": 4, "raman_active": false, "kinetic_energy": "O 74%, Mg 24%", "motion": "turns CrO₄ groups"}, {"frequency_cm-1": 218, "symmetry": "Ag", "relative_intensity": null, "raman_active": true, "kinetic_energy": "O 52%, Mg 26%, Cr 22%"}, {"frequency_cm-1": 219, "symmetry": "Bu (⊥ b)", "relative_intensity": 0, "raman_active": false, "kinetic_energy": "O 66%, Mg 18%, Cr 16%"}, {"frequency_cm-1": 289, "symmetry": "Bg", "relative_intensity": null, "raman_active": true, "kinetic_energy": "Mg 69%, O 29%", "motion": "stretches Mg–O"}, {"frequency_cm-1": 294, "symmetry": "Bu (⊥ b)", "relative_intensity": 28, "raman_active": false, "kinetic_energy": "Mg 61%, O 38%", "motion": "stretches Mg–O"}, {"frequency_cm-1": 297, "symmetry": "Au (∥ b)", "relative_intensity": 29, "raman_active": false, "kinetic_energy": "Mg 63%, O 33%", "motion": "stretches Mg–O"}, {"frequency_cm-1": 315, "symmetry": "Bu (⊥ b)", "relative_intensity": 69, "raman_active": false, "kinetic_energy": "Mg 68%, O 30%", "motion": "stretches Mg–O"}, {"frequency_cm-1": 316, "symmetry": "Bg", "relative_intensity": null, "raman_active": true, "kinetic_energy": "Mg 72%, O 25%", "motion": "stretches Mg–O"}, {"frequency_cm-1": 328, "symmetry": "Au (∥ b)", "relative_intensity": 19, "raman_active": false, "kinetic_energy": "O 62%, Mg 37%", "motion": "stretches Mg–O"}, {"frequency_cm-1": 328, "symmetry": "Bg", "relative_intensity": null, "raman_active": true, "kinetic_energy": "Mg 51%, O 33%, Cr 16%", "motion": "stretches Mg–O"}, {"frequency_cm-1": 331, "symmetry": "Ag", "relative_intensity": null, "raman_active": true, "kinetic_energy": "Mg 67%, O 27%", "motion": "stretches Mg–O"}, {"frequency_cm-1": 333, "symmetry": "Ag", "relative_intensity": null, "raman_active": true, "kinetic_energy": "O 63%, Mg 29%"}, {"frequency_cm-1": 339, "symmetry": "Au (∥ b)", "relative_intensity": 0, "raman_active": false, "kinetic_energy": "O 73%, Mg 23%", "motion": "bends CrO₄ groups"}, {"frequency_cm-1": 343, "symmetry": "Bu (⊥ b)", "relative_intensity": 3, "raman_active": false, "kinetic_energy": "Mg 47%, O 46%", "motion": "stretches Mg–O"}, {"frequency_cm-1": 345, "symmetry": "Ag", "relative_intensity": null, "raman_active": true, "kinetic_energy": "Mg 73%, O 23%", "motion": "stretches Mg–O"}, {"frequency_cm-1": 350, "symmetry": "Bu (⊥ b)", "relative_intensity": 7, "raman_active": false, "kinetic_energy": "O 45%, Mg 43%", "motion": "stretches Mg–O"}, {"frequency_cm-1": 350, "symmetry": "Au (∥ b)", "relative_intensity": 3, "raman_active": false, "kinetic_energy": "O 77%, Cr 17%", "motion": "bends CrO₄ groups"}, {"frequency_cm-1": 355, "symmetry": "Bu (⊥ b)", "relative_intensity": 26, "raman_active": false, "kinetic_energy": "Mg 47%, O 42%", "motion": "stretches Mg–O"}, {"frequency_cm-1": 357, "symmetry": "Ag", "relative_intensity": null, "raman_active": true, "kinetic_energy": "O 59%, Mg 32%", "motion": "stretches Mg–O"}, {"frequency_cm-1": 370, "symmetry": "Bg", "relative_intensity": null, "raman_active": true, "kinetic_energy": "O 84%", "motion": "bends CrO₄ groups"}, {"frequency_cm-1": 378, "symmetry": "Ag", "relative_intensity": null, "raman_active": true, "kinetic_energy": "O 87%", "motion": "bends CrO₄ groups"}, {"frequency_cm-1": 379, "symmetry": "Bu (⊥ b)", "relative_intensity": 7, "raman_active": false, "kinetic_energy": "O 73%, Cr 21%", "motion": "bends CrO₄ groups"}, {"frequency_cm-1": 387, "symmetry": "Ag", "relative_intensity": null, "raman_active": true, "kinetic_energy": "O 88%", "motion": "bends CrO₄ groups"}, {"frequency_cm-1": 395, "symmetry": "Au (∥ b)", "relative_intensity": 3, "raman_active": false, "kinetic_energy": "O 88%", "motion": "bends CrO₄ groups"}, {"frequency_cm-1": 405, "symmetry": "Bg", "relative_intensity": null, "raman_active": true, "kinetic_energy": "O 81%, Cr 16%", "motion": "bends CrO₄ groups"}, {"frequency_cm-1": 406, "symmetry": "Ag", "relative_intensity": null, "raman_active": true, "kinetic_energy": "O 86%", "motion": "bends CrO₄ groups"}, {"frequency_cm-1": 411, "symmetry": "Bu (⊥ b)", "relative_intensity": 1, "raman_active": false, "kinetic_energy": "O 78%, Cr 16%", "motion": "bends CrO₄ groups"}, {"frequency_cm-1": 412, "symmetry": "Bg", "relative_intensity": null, "raman_active": true, "kinetic_energy": "O 81%", "motion": "bends CrO₄ groups"}, {"frequency_cm-1": 413, "symmetry": "Au (∥ b)", "relative_intensity": 1, "raman_active": false, "kinetic_energy": "O 89%", "motion": "bends CrO₄ groups"}, {"frequency_cm-1": 422, "symmetry": "Ag", "relative_intensity": null, "raman_active": true, "kinetic_energy": "O 82%", "motion": "bends CrO₄ groups"}, {"frequency_cm-1": 427, "symmetry": "Bu (⊥ b)", "relative_intensity": 1, "raman_active": false, "kinetic_energy": "O 73%, Cr 24%", "motion": "bends CrO₄ groups"}, {"frequency_cm-1": 437, "symmetry": "Bg", "relative_intensity": null, "raman_active": true, "kinetic_energy": "O 86%", "motion": "bends CrO₄ groups"}, {"frequency_cm-1": 450, "symmetry": "Au (∥ b)", "relative_intensity": 18, "raman_active": false, "kinetic_energy": "O 84%, Cr 15%", "motion": "bends CrO₄ groups"}, {"frequency_cm-1": 458, "symmetry": "Ag", "relative_intensity": null, "raman_active": true, "kinetic_energy": "O 87%", "motion": "bends CrO₄ groups"}, {"frequency_cm-1": 462, "symmetry": "Bu (⊥ b)", "relative_intensity": 23, "raman_active": false, "kinetic_energy": "O 80%, Cr 16%", "motion": "bends CrO₄ groups"}, {"frequency_cm-1": 763, "symmetry": "Bu (⊥ b)", "relative_intensity": 100, "raman_active": false, "kinetic_energy": "O 71%, Cr 28%", "motion": "stretches Cr–O antisymmetrically"}, {"frequency_cm-1": 800, "symmetry": "Ag", "relative_intensity": null, "raman_active": true, "kinetic_energy": "O 76%, Cr 23%", "motion": "stretches Cr–O"}, {"frequency_cm-1": 849, "symmetry": "Bg", "relative_intensity": null, "raman_active": true, "kinetic_energy": "O 65%, Cr 34%", "motion": "stretches Cr–O antisymmetrically"}, {"frequency_cm-1": 869, "symmetry": "Au (∥ b)", "relative_intensity": 28, "raman_active": false, "kinetic_energy": "O 83%, Cr 17%", "motion": "stretches Cr–O"}, {"frequency_cm-1": 898, "symmetry": "Bu (⊥ b)", "relative_intensity": 41, "raman_active": false, "kinetic_energy": "O 69%, Cr 30%", "motion": "stretches Cr–O antisymmetrically"}, {"frequency_cm-1": 899, "symmetry": "Ag", "relative_intensity": null, "raman_active": true, "kinetic_energy": "O 86%", "motion": "stretches Cr–O"}, {"frequency_cm-1": 970, "symmetry": "Bg", "relative_intensity": null, "raman_active": true, "kinetic_energy": "O 67%, Cr 33%", "motion": "stretches Cr–O antisymmetrically"}, {"frequency_cm-1": 984, "symmetry": "Au (∥ b)", "relative_intensity": 15, "raman_active": false, "kinetic_energy": "O 85%, Cr 15%", "motion": "stretches Cr–O"}, {"frequency_cm-1": 990, "symmetry": "Bu (⊥ b)", "relative_intensity": 20, "raman_active": false, "kinetic_energy": "O 87%", "motion": "stretches Cr–O"}, {"frequency_cm-1": 995, "symmetry": "Ag", "relative_intensity": null, "raman_active": true, "kinetic_energy": "O 92%", "motion": "stretches Cr–O"}, {"frequency_cm-1": 997, "symmetry": "Ag", "relative_intensity": null, "raman_active": true, "kinetic_energy": "O 85%, Cr 15%", "motion": "stretches Cr–O"}, {"frequency_cm-1": 999, "symmetry": "Bu (⊥ b)", "relative_intensity": 51, "raman_active": false, "kinetic_energy": "O 75%, Cr 25%", "motion": "stretches Cr–O antisymmetrically"}, {"frequency_cm-1": 1002, "symmetry": "Bg", "relative_intensity": null, "raman_active": true, "kinetic_energy": "O 66%, Cr 33%", "motion": "stretches Cr–O antisymmetrically"}, {"frequency_cm-1": 1015, "symmetry": "Ag", "relative_intensity": null, "raman_active": true, "kinetic_energy": "O 71%, Cr 29%", "motion": "stretches Cr–O antisymmetrically"}, {"frequency_cm-1": 1026, "symmetry": "Au (∥ b)", "relative_intensity": 78, "raman_active": false, "kinetic_energy": "O 70%, Cr 30%", "motion": "stretches Cr–O antisymmetrically"}, {"frequency_cm-1": 1029, "symmetry": "Bu (⊥ b)", "relative_intensity": 71, "raman_active": false, "kinetic_energy": "O 70%, Cr 30%", "motion": "stretches Cr–O antisymmetrically"}]}, "structure": {"cell": {"a": 9.92, "b": 9.125, "c": 6.743, "beta": 103.89}, "sites": [["Mg", "4g", 0, 0.1806, 0], ["Mg", "4i", 0.2043, 0, 0.3641], ["Cr", "4h", 0, 0.2551, 0.5], ["Cr", "4i", 0.2754, 0, 0.9108], ["O", "4i", 0.143, 0, 0.0373], ["O", "4i", 0.2135, 0, 0.6667], ["O", "8j", 0.0441, 0.1556, 0.3167], ["O", "8j", 0.133, 0.3533, 0.6038], ["O", "8j", 0.136, 0.3524, 0.0233]], "relaxed_in": "r²SCAN", "starting_structure": "a calculated one from the Materials Project"}, "ground_state": {"method": "r²SCAN", "program": "dft", "energy_above_hull_meV_per_atom": 14, "magnetic_order": "none"}, "notes_on_the_results": {"notes": ["The Born charges, as means over directions and each element's atoms, are 2.78 for Mg, 3.01 for Cr and −1.45 for O. A line's dipole needn't follow from the mean Born charges, since their principal values run from −3.41 to −0.53 for O.", "The remaining notes are on the crystal's structure and ground state.", "The crystal lies 14 meV per atom above another structure of this formula, one from the Materials Project in space group Cmcm."]}, "run_times": {"this_property": ["r²SCAN DFPT Γ-point phonons, permittivity and Born charges with their ground state (24 atoms, 50 k-points, further k-points of its own for the field's response): 59 s on 16 vCPUs (AMD EPYC)."]}}